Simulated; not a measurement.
{"formula": "SrBiCuS3", "space_group": "P2_1/m", "property": "electric field gradients and quadrupole couplings", "method": {"name": "r²SCAN", "program": "dft", "known_error": "In our tests on 74 crystals, 83 quadrupole couplings of various elements lay typically 10% from the measured ones, and within 25% four times in five, though small ones can be far off."}, "notes": ["The gradients are for atoms at rest. Vzz is the tensor's principal value of largest size. A coupling is the size of eQVzz/h, for the isotope's tabulated quadrupole moment Q (Stone, IAEA, INDC(NDS)-0833, 2021, and for Bi arXiv:2503.19488). A site's number counts its element's sites in the structure's order. The gradients are calculated with harder PAW data than usual, which can change the gradients at elements other than Bi by about a tenth.", "Spin–orbit coupling is left out, which can move the gradients at and beside Bi. In our tests it moved some heavy elements' by next to nothing, and Bi's in Bi₂Se₃ by over half.", "The remaining notes are on the crystal's structure and ground state.", "The ground state's two gaps alone don't show whether spin–orbit coupling has inverted the bands.", "r²SCAN puts Cu's and Ag's filled d levels too high, so such a compound's gap is typically 0.6 to 1.1 eV too narrow, and can close.", "With spin–orbit coupling a gap in r²SCAN is usually too narrow, unless the bands are inverted, so it needn't be nearer the real one than the gap without."], "caution": "The crystal's structure or ground state is in some doubt; see the notes after the results.", "structure": {"cell": {"a": 8.471, "b": 3.974, "c": 8.665, "beta": 102.6}, "sites": [["Sr", "2e", 0.178, 0.25, 0.2358], ["Bi", "2e", 0.6661, 0.25, 0.1688], ["Cu", "2e", 0.08, 0.25, 0.5825], ["S", "2e", 0.1057, 0.25, 0.8637], ["S", "2e", 0.5728, 0.25, 0.8331], ["S", "2e", 0.7949, 0.25, 0.4936]], "relaxed_in": "r²SCAN", "starting_structure": "a calculated one from the Alexandria database"}, "values": {"sites": {"Sr": {"Vzz_1e21_V_per_m2": 1.69, "asymmetry": 0.5, "isotope": "87Sr", "quadrupole_coupling_size_MHz": 12.4, "highest_NQR_line_MHz": 2.03}, "Bi": {"Vzz_1e21_V_per_m2": -11.6, "asymmetry": 0.24, "Vzz_axis": "towards a neighbouring S", "isotope": "209Bi", "quadrupole_coupling_size_MHz": 119, "highest_NQR_line_MHz": 19.7}, "Cu": {"Vzz_1e21_V_per_m2": 1.58, "asymmetry": 0.45, "isotope": "63Cu", "quadrupole_coupling_size_MHz": 8.4, "highest_NQR_line_MHz": 4.34}, "S1": {"Vzz_1e21_V_per_m2": -3.07, "asymmetry": 0.58, "isotope": "33S", "quadrupole_coupling_size_MHz": 5.15, "highest_NQR_line_MHz": 2.71}, "S2": {"Vzz_1e21_V_per_m2": -1.43, "asymmetry": 0.77, "isotope": "33S", "quadrupole_coupling_size_MHz": 2.4, "highest_NQR_line_MHz": 1.31}, "S3": {"Vzz_1e21_V_per_m2": 1.47, "asymmetry": 0.77, "isotope": "33S", "quadrupole_coupling_size_MHz": 2.46, "highest_NQR_line_MHz": 1.35}}}, "ground_state": {"method": "r²SCAN", "program": "dft", "energy_above_hull_meV_per_atom": 15, "magnetic_order": "none"}, "notes_on_the_results": {"notes": ["By Löwdin's projections, Bi's p orbital along the axis of Vzz holds 0.72 electrons, and the two across it 0.69 each on average. These counts move charge from anions to cations, so they compare only between sites with like neighbours, and to about 0.03 electron. In our tests an imbalance of under 0.2 electron followed the gradient poorly.", "The remaining notes are on the crystal's structure and ground state.", "The crystal lies 15 meV per atom above another structure of this formula, one built by analogy with a form of SrLaCuS₃, in space group Pnma."]}, "run_times": {"this_property": ["r²SCAN single point with electric field gradients (12 atoms, 150 k-points, 800 eV cutoff): 47 s on 4 vCPUs (AMD EPYC).", "r²SCAN single point (12 atoms, 150 k-points): 29 s on 4 vCPUs (AMD EPYC).", "Together these used 5.1 vCPU-minutes."]}}